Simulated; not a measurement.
{"step": "SiHOCH3* → CH3O* + SiH*", "face": "NbSi₂(10-12)", "about": "Part of a network of reactions for the thermal atomic layer deposition of NbSi2 on itself. The slab was cut from the crystal at rev-vdW-DF2's lattice (a = 4.810, c = 6.607 Å), and is 7.6 Å thick, with its lowest 52% of atoms held and Si outermost. In rev-vdW-DF2 it had the lowest surface energy, by only 1 to 3%, of 24 endings of 6 low-index faces that aren't polar, each in its smallest cell, at chemical potentials midway between those of the film's equilibria with its two neighbouring solids. In rev-vdW-DF2's tests of this slab with Cl, CO and an adatom, a finer k-mesh than the energies' moved an energy of adsorption by up to 0.006 eV (0.5%), a wider cell (where the site was the same) by 0.01 eV (1.0%), and more held layers by 0.03 eV (2.5%), where the percentages are of those energies' mean size.", "method": "Plane-wave PAW DFT in our DFT code. rev-vdW-DF2 made the structures and vibrations, from starts that learned potentials proposed, and r²SCAN+rVV10, optB88-vdW and RPBE are single points on those structures. optB88-vdW is close kin to rev-vdW-DF2, so their agreement shows little, and RPBE has no dispersion, so it binds large fragments too weakly. A star marks what is adsorbed. Each fragment is alone in its cell on a clean face, where a film that grows is crowded and rough. Energies are electronic, with no zero-point energy unless they say so. The slab is Nb27Si60, with its lowest 45 atoms held, in a cell of 1.53 nm² by 25 Å, with a dipole correction. Its k-mesh is 2×2 shifted for structures and 3×3 shifted for energies, which are extrapolated from a Gaussian smearing of 0.2 eV. Each energy had a search for lower electronic states. rev-vdW-DF2's also tested for a magnet, and the other methods have spin only where it found one. Wavenumbers are with the slab held still, so by the reduced mass the stretch of a bond to one of its atoms is too low, by up to about half where that atom is much the lighter. Reactants and products are each at their lowest found, and apart, from runs that aren't among those timed here. Atoms count as bonded within 1.22 times the sum of their covalent radii plus 0.1 Å, and hollows of different stacking aren't told apart.", "search": "The learned potential PET-MAD began 18 scans and 40 guesses with the bonds half made, and refined the lowest, which it also tried at 24 other places. Another learned potential climbed from 32 copies of the lowest tops. DFT tried 2 of the lowest paths, and a lower one may exist. Moves between sites and conformers are taken to be faster than the step. One calculator jumped between all these structures, which is the likely cause of any warning on its trajectory's energy.", "known_errors": ["Against 15 barriers of small molecules on Ru, Rh, Ir and NiAl, derived from measurements (three are those of functionals that match molecular beams, one of them RPBE), the mean absolute error was 0.41 eV (46% of the mean size) in rev-vdW-DF2, 0.50 (55%) in r²SCAN+rVV10, 0.35 (39%) in optB88-vdW and 0.16 (18%) in RPBE. On average rev-vdW-DF2 put the 7 from the gas 0.56 eV (77%) too low, the 5 splittings on the surface 0.29 eV (31%) too low and the 3 recombinations 0.28 eV (22%) too high. In rev-vdW-DF2, 29 differences between them of over 0.2 eV (0.87 on average) were 58% off, and 86% had the right sign. So rev-vdW-DF2 missed our pass mark (0.2 eV and 25%, with differences under 50% off and 85% right in sign). RPBE met it. Trends between faces are barely tested. No measured case had a halogen, a precursor or a large ligand, or was on Mo or a silicide.", "A random 162 steps were searched again on PET-MAD alone, about three times as hard and from another seed. In rev-vdW-DF2 its top was over 0.1 eV lower (about 14% of a typical barrier) in 24, and that much higher in 11. Only 10 of the lower ones were converged saddles that lead to the products, and those were at most 0.5 eV lower.", "As a test of the program alone, VASP made r²SCAN+rVV10 single points on the same structures for 1099 steps of smaller fragments without spin. Its barriers differed from our DFT code's by a mean 0.004 eV (0.6% of their mean size), and by at most 0.03."], "outcome": "The top is a saddle that was converged on DFT's forces, with a negative curvature along its mode. DFT relaxations from its two sides gave the structures before and after it. Those could stop at 0.05 eV/Å, so either may be a shelf and no true minimum.", "top_above_the_reactants_eV": {"rev-vdW-DF2": 0.23, "r²SCAN+rVV10": 0.26, "optB88-vdW": 0.28, "RPBE": 0.3, "range": "0.07 eV, 26% of their mean size (0.05 eV without RPBE)"}, "reaction_energy_eV": {"rev-vdW-DF2": -0.46, "r²SCAN+rVV10": -0.55, "optB88-vdW": -0.4, "RPBE": -0.38, "range": "0.17 eV, 38% of their mean size (0.15 eV without RPBE)", "signs": "agree"}, "rates": {"about": "By transition-state theory, at kT/h over the highest in free energy of the top and the two sides, with no tunnelling, diffusion or count of equivalent paths. Where two fragments meet, a constant is per site, and is to be multiplied by both coverages. The adsorbate's atoms vibrate harmonically on a rigid slab, with imaginary modes and those under 50 cm⁻¹ raised to that, which understates the entropy of what is loosely bound.", "°C": [200, 300, 400], "forward": {"rev-vdW-DF2_zero_point_change_to_the_top_eV": -0.02, "rev-vdW-DF2_prefactor_over_the_top_at_300_°C_per_s": "1.9e+12", "log10_rate_constant_per_s": {"rev-vdW-DF2": [10.0, 10.4, 10.7], "r²SCAN+rVV10": [9.7, 10.2, 10.5], "optB88-vdW": [9.5, 10.1, 10.4], "RPBE": [9.3, 9.9, 10.2], "range": [0.7, 0.5, 0.5], "range_without_RPBE": [0.5, 0.3, 0.3]}}, "backward": {"rev-vdW-DF2_zero_point_change_to_the_top_eV": -0.02, "rev-vdW-DF2_prefactor_over_the_top_at_300_°C_per_s": "6.6e+12", "log10_rate_constant_per_s": {"rev-vdW-DF2": [5.6, 6.9, 7.8], "r²SCAN+rVV10": [4.3, 5.8, 6.9], "optB88-vdW": [5.8, 7.1, 7.9], "RPBE": [5.8, 7.0, 7.9], "range": [1.5, 1.3, 1.0], "range_without_RPBE": [1.5, 1.3, 1.0]}}}, "in_rev-vdW-DF2": {"apart": {"SiHOCH3*": "Si to 2 Nb and 1 Si; H to 1 Nb", "CH3O*": "O to 1 Nb and 1 Si", "SiH*": "Si to 2 Nb and 2 Si"}, "along_the_path": {"before": {"eV_against_the_top_on_the_structures_mesh": -0.05, "parting_O5–Si6_Å": 1.91, "bonded": "O to 1 Si; Si to 2 Nb and 2 Si"}, "top": {"eV_against_the_top_on_the_structures_mesh": 0.0, "parting_O5–Si6_Å": 2.27, "bonded": "O to 1 Si; Si to 2 Nb and 2 Si"}, "after": {"eV_against_the_top_on_the_structures_mesh": -0.09, "parting_O5–Si6_Å": 3.01, "bonded": "O to 1 Si; Si to 2 Nb and 2 Si"}}, "at_the_top": {"bonds_to_the_slab_Å": {"O5–Si(s)": [1.73], "Si6–Si(s)": [2.51, 2.88], "Si6–Nb(s)": [2.51, 2.72]}, "own_bonds_Å": {"C1–H2": 1.1, "C1–H3": 1.1, "C1–H4": 1.1, "C1–O5": 1.44, "O5–Si6": 2.27, "Si6–H7": 1.5}, "bader_charge_e": -0.78, "bader_charges_e": {"C1": 0.45, "H2": 0.04, "H3": 0.01, "H4": 0.03, "O5": -1.35, "Si6": 0.66, "H7": -0.62}, "work_function_eV": {"clean": 4.98, "with_it": 4.69}, "d_band_centre_of_the_bonded_atoms_when_clean_eV": 0.6, "largest_move_of_a_slab_atom_Å": 0.09, "wavenumbers_cm-1": "100i 66 103 134 168 188 253 319 453 460 694 963 1121 1139 1404 1427 1437 2115 2917 2989 3027", "structure_Å": "C1 0.00 0.00 2.24; H2 0.11 -0.46 3.23; H3 -0.94 0.57 2.19; H4 0.84 0.68 2.04; O5 -0.02 -1.06 1.26; Si6 -1.67 -2.49 0.60; H7 -2.15 -2.40 2.02; Si(s) 0.58 -0.96 -0.36; Nb(s) -3.32 -2.25 -1.54; Nb(s) -0.26 -3.48 -1.23; Si(s) -2.65 -4.60 -0.31"}}, "doubts": ["Some of these results are doubtful; see the notes after them."], "notes_on_the_results": {"doubts": ["SiHOCH3* moves an atom of the slab by 1.12 Å, so it doesn't simply lie on the face as that was cut."]}, "run_times": ["a search for a fragment's poses with the learned potential PET-MAD (94 atoms): 611 s on 16 vCPUs (AMD EPYC).", "a search for a step's saddles with the learned potential PET-MAD (94 atoms): 1,536 s on 16 vCPUs (AMD EPYC).", "rev-vdW-DF2 search for a saddle and its ends in our DFT code, with the learned potential PET-MAD choosing the steps (94 atoms): 478 s on 16 vCPUs (AMD EPYC).", "rev-vdW-DF2 relaxation of a slab in our DFT code (87 atoms): 33 s on 16 vCPUs (AMD EPYC).", "rev-vdW-DF2 single point on a slab in our DFT code, with a search for lower electronic states, 3 runs (87 to 94 atoms): 16 to 305 s each on 16 vCPUs (AMD EPYC).", "r²SCAN+rVV10 single point on a slab in our DFT code, with a search for lower electronic states, 2 runs (87 to 94 atoms): 89 to 410 s each on 16 vCPUs (AMD EPYC, Intel Xeon).", "optB88-vdW single point on a slab in our DFT code, with a search for lower electronic states, 2 runs (87 to 94 atoms): 48 to 57 s each on 16 vCPUs (AMD EPYC).", "RPBE single point on a slab in our DFT code, with a search for lower electronic states, 2 runs (87 to 94 atoms): 24 to 165 s each on 16 vCPUs (AMD EPYC, Intel Xeon).", "searches for saddles and their ends with a learned potential, and not DFT (94 atoms): 33 s on one shared H100.", "rev-vdW-DF2 force constants of an adsorbate by finite differences in our DFT code, 2 runs (94 atoms): 362 to 781 s each on 16 vCPUs (AMD EPYC, Intel Xeon)."]}